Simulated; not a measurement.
{"formula": "Cr2BrCl3", "space_group": "Pm", "property": "a calculation that gave no result", "of": {"calculation": "magnetocrystalline anisotropy", "settings": {"functional": "r2SCAN", "self-consistent": false}}, "method": {"name": "magnetocrystalline anisotropy, for the crystal as relaxed in r²SCAN+U+rVV10 (U = 1 eV on Cr)", "program": "dft"}, "notes": ["The remaining notes are on the crystal's structure and ground state.", "In our tests on five chlorides and bromides, the gap in r²SCAN with a U was up to 1.5 eV too narrow.", "r²SCAN+U+rVV10 can choose the wrong magnetic order, or give one to a crystal that really has none."], "caution": "The crystal's structure or ground state is in some doubt; see the notes after the results.", "structure": {"cell": {"a": 6.615, "b": 3.492, "c": 7.142, "beta": 120.11}, "sites": [["Cr", "1a", 0, 0, 0], ["Cr", "1b", 0.5008, 0.5, 0.5061], ["Br", "1a", 0.5168, 0, 0.2586], ["Cl", "1a", 0.4937, 0, 0.7333], ["Cl", "1b", 0.9997, 0.5, 0.7684], ["Cl", "1b", 0.9993, 0.5, 0.2312]], "relaxed_in": "r²SCAN+U+rVV10 (U = 1 eV on Cr)", "starting_structure": "a calculated one from the Open Quantum Materials Database"}, "ground_state": {"method": "r²SCAN+U+rVV10", "program": "dft", "energy_above_hull_meV_per_atom": 5, "magnetic_order": "antiferromagnetic"}, "notes_on_the_results": {"notes": ["The anisotropy is not settled, since the spins' response to spin–orbit coupling comes out unstable. An unstable response may be the method's fault, or the calculated collinear order may be no minimum.", "The remaining notes are on the crystal's structure and ground state.", "In its magnetic order, a distortion strains the crystal by up to 0.5%, which is averaged out in the structure that is given."]}, "run_times": {"this_calculation": ["r²SCAN single point with force-theorem magnetic anisotropy, stopped by an error, 3 runs (12 atoms, 36 k-points, spin-polarised): 31 s to 1.7 min each on 16 vCPUs, summing to 3.2 min."]}}